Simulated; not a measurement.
{"material": "amorphous As₃₀Ge₂₀Sb₂₀Te₃₀", "nominal_atomic_percent": {"As": 30.0, "Ge": 20.0, "Sb": 20.0, "Te": 30.0}, "how_its_cells_were_made": "A learned potential (a NEP) cooled 6 melts of about 100 atoms (starting temperature 1200 K) at 0.7 K/ps, under 0.3 GPa, and another, PET-MAD, annealed them. VASP, in r²SCAN+rVV10 without spin, then relaxed each glass's atoms and volume at 0 K. The melts were cooled under a load, which was chosen to bring six trial glasses near their measured densities. So fast a quench leaves more disorder than a real glass has, and the composition may really crystallise or unmix.", "cell": "Number 2 of 6. One cell's values scatter about the glass's.", "atoms_in_the_cell": {"As": 30, "Ge": 20, "Sb": 20, "Te": 30}, "structure": {"method": "A learned potential's quench, last relaxed in r²SCAN+rVV10 by our DFT code.", "cubic_cell_side_angstrom": 14.454, "positions_angstrom": {"As": [[7.41, 11.84, 9.37], [0.71, 8.82, 4.15], [4.31, 3.0, 7.53], [3.34, 11.93, 5.42], [14.17, 10.08, 0.44], [9.09, 2.57, 11.99], [9.47, 12.52, 12.56], [10.81, 10.82, 13.69], [4.6, 0.86, 5.08], [1.57, 7.37, 2.32], [2.89, 10.76, 1.67], [12.37, 7.55, 12.23], [4.86, 9.28, 11.39], [5.96, 14.02, 6.71], [4.88, 13.89, 8.95], [0.09, 12.7, 3.51], [3.58, 11.8, 8.65], [10.75, 8.0, 1.61], [14.14, 7.76, 8.41], [11.3, 8.58, 5.72], [12.82, 5.24, 3.15], [9.05, 9.52, 0.45], [8.68, 8.71, 11.19], [12.88, 1.73, 1.53], [11.5, 10.68, 9.35], [14.18, 6.15, 1.27], [7.38, 11.69, 13.47], [3.91, 13.47, 3.54], [9.2, 4.85, 11.24], [1.87, 8.9, 0.43]], "Ge": [[3.31, 11.18, 11.04], [13.78, 10.4, 2.85], [14.37, 8.28, 10.85], [2.54, 4.66, 7.81], [11.01, 9.53, 11.6], [6.85, 9.18, 3.0], [12.82, 8.05, 0.27], [3.05, 6.7, 9.13], [9.23, 10.54, 8.35], [2.91, 9.98, 4.01], [8.79, 5.4, 3.23], [9.45, 14.3, 14.26], [7.42, 2.83, 13.74], [6.97, 10.57, 11.41], [12.9, 9.67, 7.36], [11.37, 0.67, 3.12], [10.15, 5.75, 13.44], [14.2, 14.11, 1.51], [5.04, 8.14, 13.63], [0.97, 0.04, 12.51]], "Sb": [[1.47, 3.26, 0.69], [13.68, 2.32, 6.62], [6.05, 11.51, 5.69], [13.17, 6.68, 5.42], [4.51, 5.73, 3.37], [8.6, 0.71, 5.95], [5.81, 3.55, 9.62], [11.19, 9.98, 3.42], [0.3, 3.53, 4.09], [2.8, 1.15, 8.73], [12.13, 13.03, 10.62], [5.64, 10.19, 8.2], [8.24, 0.92, 10.01], [11.6, 4.18, 10.27], [11.46, 6.75, 8.91], [8.73, 7.87, 8.68], [6.86, 1.39, 3.7], [7.89, 7.53, 13.46], [11.73, 1.22, 13.57], [5.32, 4.52, 13.3]], "Te": [[6.49, 13.1, 2.89], [8.27, 2.84, 7.88], [0.26, 3.87, 8.72], [12.93, 4.32, 12.75], [5.54, 6.33, 9.85], [9.27, 11.56, 6.02], [0.16, 11.37, 6.69], [0.76, 10.63, 11.49], [6.84, 6.7, 1.78], [4.16, 2.24, 11.95], [10.33, 2.65, 4.41], [9.32, 3.84, 0.87], [0.13, 14.16, 9.89], [4.86, 8.33, 4.77], [5.36, 10.33, 0.92], [10.94, 0.6, 9.12], [2.04, 5.45, 5.34], [3.39, 13.13, 12.74], [1.78, 6.54, 11.41], [6.68, 4.52, 4.83], [2.24, 8.8, 7.82], [12.64, 13.73, 4.95], [11.18, 5.01, 6.67], [4.31, 3.37, 1.22], [6.82, 0.26, 13.84], [9.83, 13.26, 2.18], [2.16, 0.56, 1.12], [1.45, 0.56, 6.32], [1.42, 3.08, 12.25], [13.19, 13.06, 13.77]]}}, "density": {"method": "The volume that VASP's r²SCAN+rVV10 gave after the learned potential's quench.", "known_error": "It was about 4% under the measured density in 32 chalcogenide glasses and films.", "g_per_cm3": 5.48}, "thermal_conductivity": {"method": "Calculated by the harmonic theory of Allen and Feldman, in r²SCAN+rVV10 without spin, by our plane-wave PAW DFT code. That relaxed the cell's atoms again at its volume, to 0.003 eV/Å, and found its force constants by perturbation theory, at 300 eV and Γ. They were interpolated to 4×4×4 wavevectors. The long-ranged forces of the Born charges are left out in this cell, and the levels there are smeared by 0.05 eV. A mode's diffusivity sums its couplings to the others by the heat flux, and we gave that sum's delta function a Gaussian's standard deviation of 0.37 meV, which is four spacings of the lower half of the modes. The modes have Bose–Einstein statistics, and the structure is frozen at every temperature. Anharmonicity, the long free paths of sound waves, any electrons' heat and a film's interfaces are left out.", "known_error": "It usually reads low, and it failed its check on changes. For about 35 chalcogenide glasses and films at room temperature, it gave a median of about 0.75 of the measured value, and 0.6 to 1.15 for eight in ten. Most bulk selenides read about 0.7, as did Ge₂Sb₂Te₅, the best-measured film, while one laboratory's films and two Te-rich glasses mostly read high. It followed the changes among bulk Ge–Ga–Se glasses, but among like tellurides it did worse than assuming none. Other temperatures are unchecked, and many such glasses soften or crystallise below 600 K.", "cautions": ["Some of these results are doubtful; see the notes after them."], "at_300_k_w_per_m_k": 0.154, "along_x_y_and_z_at_300_k_w_per_m_k": [0.168, 0.15, 0.144], "by_temperature_w_per_m_k": {"100 K": 0.143, "150 K": 0.149, "200 K": 0.152, "250 K": 0.153, "300 K": 0.154, "400 K": 0.154, "500 K": 0.155, "600 K": 0.155}, "notes_on_the_results": {"cautions": ["In this cell, some interpolated modes away from Γ are imaginary, and are left out.", "Its response to a field was very uneven, or off by over 10% by the program's estimate, so it was run again without the field."]}}, "run_times": ["r²SCAN+rVV10 relaxation, perturbation theory with a field and Allen–Feldman sums in our DFT code (100 atoms): 1,197 s on 16 vCPUs (AMD EPYC).", "r²SCAN+rVV10 relaxation, perturbation theory and Allen–Feldman sums in our DFT code (100 atoms): 875 s on 16 vCPUs (AMD EPYC)."]}